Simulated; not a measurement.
{"material": "amorphous SiO₂/largely crystalline HfO₂ with an oxide layer of 75% Ac and 25% Eu", "family": "dipole layers between amorphous silica and largely crystalline hafnia", "design": {"dopant": "Eu", "codopant": "Ac", "share": 75}, "added_cations_1e14_per_cm2": {"Ac": 5.44, "Eu": 1.81}, "method": "Learned potentials made this structure. NEP89 quenched the two films, and PET-MAD relaxed them, and then, with every mass set to 25 u, melted the middle of the stack at 5000 K, held it at 3200 K for 4.5 ps, cooled it to 1400 K in 9 ps and then to 100 K, and relaxed it. r²SCAN in VASP at 420 eV (PAW, Γ point, dipole correction) then relaxed it for up to 12 steps, towards 0.12 eV/Å. Atoms tagged 0 stayed where the potentials put them, and those tagged 2 moved as one body. A threshold shift is the vacuum step of a blank, which is the same stack with a layer of HfO₂, less this stack's. The learned potential is poor for open 4f shells, so it melted Y in place of Eu, and only the DFT relaxation tells the two apart. There Eu is trivalent, with its 4f electrons held in the core, so their levels are left out of the gap. Our DFT code has no PAW file of Eu, Gd or Yb with 4f in the core, so VASP calculated these cells. The undoped ones are our DFT code's.", "check_against_measurements": "This method missed its check: for six elements, differences between mean shifts were 0.32 V off, where 0.25 was allowed and predicting no change gives 0.44. That supports a large change's direction, and not its size. The other quantities are unchecked. No measured shift was compared for Ac. No measured shift was compared for Eu.", "limits": "There is no silicon channel, gate metal or fixed charge, and the layer was put at the interface by hand. The potentials have no explicit long-range electrostatics. PET-MAD's energies favour large dipoles more than r²SCAN's do, so it probably exaggerates differences between layers. The slab's free faces can set its gap. The melt's height is fixed by an assumed volume for each oxide, which the added thickness mostly repeats.", "note": "This is one small glass. Its step scatters from glass to glass by 0.6 to 1.2 V, depending on the layer, so only the mean of many is a prediction. A state's shares are of its weight inside VASP's PAW spheres, and another division would give other shares.", "zero_of_the_shifts": "The blank only adds HfO₂ to HfO₂, which should shift nothing, yet its vacuum step lies 0.26 ± 0.05 V from that of the stack with no layer, for an unknown cause. So the zero of these shifts is unsure by about that much, and those from the blank were mostly more negative than the measured ones.", "threshold_shift_of_all_cells_V": {"mean": -0.591, "standard_error": 0.068, "cells": 127, "mean_from_the_stack_with_no_layer": -0.326}, "r2SCAN": {"vacuum_step_hafnia_less_silica_eV": -0.793, "slab_gap_eV": 3.614, "highest_filled_state_shares": {"O": 0.89, "Si": 0.0, "Hf": 0.04, "Ac": 0.05, "Eu": 0.02}, "lowest_empty_state_shares": {"O": 0.15, "Si": 0.0, "Hf": 0.85, "Ac": 0.0, "Eu": 0.0}, "threshold_shift_V": -1.036, "largest_force_left_eV_per_angstrom": 1.197, "dopants": {"Ac": {"effective_coordination_number": 5.55, "oxygen_bond_angstrom": 2.531, "share_of_its_oxygens_on_Si": 0.37, "share_of_its_oxygens_on_Hf": 0.56}, "Eu": {"effective_coordination_number": 5.54, "oxygen_bond_angstrom": 2.312, "share_of_its_oxygens_on_Si": 0.6, "share_of_its_oxygens_on_Hf": 0.3}}, "Si_O_Si_bridges": 44, "oxygens_on_one_Si": 9, "O_O_bonds": 0}, "structure_from_the_learned_potentials": {"cell_angstrom": [10.5, 10.5, 29.0], "elements": "O O Si O O Si O O O O Si Si O Si O O Si Si Si O Si O O O Si Si O O O O Si Si O O O O Si O O O O O Si O Si Si O Si O O O O Si O O O O O O O O Si O Si Si Si O O Si O O O O O Hf O O O O O O Hf Hf Hf Hf O Hf Hf O O O O O O O Hf O Hf O O O O O O Hf O Hf Hf O O Hf O Hf O O O O O Hf Hf Hf O O Hf O O O Hf O O O Hf Hf O O Hf O O O O Hf Hf O O Ac O O O Ac O O O Eu O Ac O O Eu Ac O Ac O O Ac", "tags": "10011100110111100111001010010100011010000001010000110001011001111111010121122121211112211111222221211221122211222122111111112222111221221211222211111111111111111111", "positions_angstrom": [[2.411, 7.037, 9.889], [4.109, 6.675, 7.209], [1.584, 4.051, 7.732], [9.317, 4.525, 11.753], [6.963, 5.022, 10.943], [2.577, 5.496, 10.373], [2.352, 7.379, 5.456], [8.678, 5.124, 7.35], [2.859, 1.363, 10.106], [8.734, 3.534, 9.409], [1.629, 8.667, 6.177], [0.002, 8.218, 14.255], [0.878, 0.93, 11.782], [2.079, 8.531, 9.371], [6.741, 0.239, 11.946], [1.655, 8.47, 7.803], [7.398, 9.168, 8.265], [1.932, 6.049, 13.365], [6.106, 1.741, 11.165], [4.194, 3.714, 14.56], [3.836, 0.393, 6.034], [2.869, 3.189, 7.264], [5.376, 2.3, 12.589], [0.127, 3.354, 7.568], [4.123, 2.358, 13.632], [7.943, 5.652, 5.985], [7.91, 9.407, 5.165], [0.947, 9.134, 10.417], [6.96, 10.434, 7.345], [9.238, 9.976, 11.766], [5.672, 6.67, 7.629], [6.789, 10.482, 5.724], [5.194, 10.15, 5.484], [3.457, 9.394, 9.485], [3.145, 7.032, 13.649], [5.534, 3.272, 6.391], [0.333, 9.886, 11.739], [0.074, 8.82, 5.689], [6.182, 8.06, 8.325], [6.534, 6.389, 6.298], [7.602, 4.289, 5.113], [2.514, 9.981, 5.782], [3.943, 3.288, 6.035], [5.34, 0.683, 10.06], [9.007, 8.393, 5.891], [7.736, 9.617, 11.291], [3.984, 0.674, 7.64], [2.973, 6.073, 6.203], [8.116, 2.613, 7.016], [3.692, 1.853, 5.28], [1.908, 5.382, 11.853], [1.882, 4.464, 9.328], [9.042, 3.619, 7.864], [3.614, 4.779, 5.381], [7.008, 1.477, 5.08], [7.647, 2.433, 11.438], [8.846, 6.849, 5.338], [4.201, 5.284, 10.582], [2.762, 2.348, 12.705], [8.65, 8.45, 7.49], [5.913, 5.393, 8.597], [3.948, 0.46, 9.261], [0.474, 6.769, 13.605], [8.17, 3.857, 10.865], [2.528, 1.062, 11.688], [5.605, 4.663, 10.024], [7.262, 8.134, 11.692], [5.61, 3.064, 10.092], [7.038, 2.917, 5.85], [7.813, 9.729, 9.683], [1.665, 5.462, 6.954], [0.699, 9.263, 13.196], [0.388, 5.902, 23.914], [5.841, 5.642, 16.674], [2.705, 4.041, 19.77], [8.029, 7.643, 21.905], [5.308, 0.648, 22.1], [6.338, 6.336, 13.823], [8.073, 2.392, 23.859], [1.848, 2.326, 15.986], [0.383, 2.402, 23.919], [5.236, 9.448, 18.695], [2.612, 7.475, 19.749], [10.5, 5.998, 18.48], [5.373, 5.953, 18.575], [0.381, 9.405, 23.92], [6.781, 4.143, 23.486], [7.915, 7.714, 19.798], [9.263, 9.316, 20.236], [6.698, 9.36, 20.135], [1.316, 0.012, 18.083], [3.816, 0.823, 18.082], [8.029, 4.141, 21.901], [8.073, 9.388, 23.865], [5.308, 4.148, 22.096], [1.531, 7.653, 23.491], [0.058, 0.65, 22.103], [2.5, 0.805, 19.594], [2.779, 7.659, 21.904], [1.473, 5.681, 19.846], [9.118, 4.462, 18.166], [8.029, 0.64, 21.907], [5.308, 7.651, 22.098], [6.338, 0.896, 18.803], [5.26, 2.403, 18.054], [0.056, 7.653, 22.104], [4.193, 2.398, 22.386], [6.779, 7.643, 23.49], [8.794, 2.413, 20.189], [4.258, 1.131, 14.654], [1.529, 0.653, 23.494], [8.078, 5.887, 23.86], [9.444, 2.397, 22.388], [9.22, 0.481, 18.252], [5.632, 2.396, 23.914], [2.824, 9.404, 23.864], [6.218, 3.887, 18.961], [6.787, 6.006, 20.031], [7.99, 4.294, 19.813], [10.107, 9.26, 17.529], [2.61, 4.057, 16.049], [1.06, 7.843, 18.537], [6.435, 7.747, 18.311], [8.041, 0.489, 19.835], [2.78, 4.151, 21.9], [2.829, 5.903, 23.855], [2.826, 2.406, 23.862], [9.446, 5.897, 22.387], [9.303, 5.975, 20.246], [3.972, 7.572, 18.316], [5.288, 9.653, 16.74], [9.442, 9.4, 22.391], [6.778, 0.643, 23.491], [8.426, 4.597, 14.316], [5.636, 5.896, 23.91], [4.196, 5.9, 22.382], [3.967, 5.803, 20.191], [0.058, 4.148, 22.102], [9.096, 7.495, 18.033], [3.93, 2.39, 20.191], [1.534, 4.15, 23.489], [4.192, 9.4, 22.389], [5.631, 9.396, 23.917], [2.779, 0.657, 21.907], [10.252, 3.223, 13.589], [3.276, 10.278, 12.258], [8.496, 9.592, 16.319], [1.715, 4.765, 14.377], [10.25, 2.405, 17.387], [3.58, 9.444, 20.094], [8.912, 7.983, 14.153], [1.42, 2.537, 19.434], [6.342, 4.451, 14.967], [3.732, 4.029, 17.903], [3.042, 10.192, 15.93], [5.872, 9.2, 14.259], [0.58, 8.697, 15.724], [8.211, 6.317, 12.799], [4.83, 8.374, 12.467], [9.271, 1.898, 15.189], [6.953, 7.773, 15.828], [6.187, 2.52, 16.34], [1.133, 4.841, 17.196], [7.108, 0.64, 15.014]]}, "structure_after_r2SCAN": {"cell_angstrom": [10.5, 10.5, 29.0], "elements": "O O Si O O Si O O O O Si Si O Si O O Si Si Si O Si O O O Si Si O O O O Si Si O O O O Si O O O O O Si O Si Si O Si O O O O Si O O O O O O O O Si O Si Si Si O O Si O O O O O Hf O O O O O O Hf Hf Hf Hf O Hf Hf O O O O O O O Hf O Hf O O O O O O Hf O Hf Hf O O Hf O Hf O O O O O Hf Hf Hf O O Hf O O O Hf O O O Hf Hf O O Hf O O O O Hf Hf O O Ac O O O Ac O O O Eu O Ac O O Eu Ac O Ac O O Ac", "tags": "10011100110111100111001010010100011010000001010000110001011001111111010121122121211112211111222221211221122211222122111111112222111221221211222211111111111111111111", "positions_angstrom": [[2.508, 6.996, 9.826], [4.109, 6.675, 7.209], [1.584, 4.051, 7.732], [9.401, 4.408, 11.611], [6.999, 4.945, 10.861], [2.595, 5.465, 10.349], [2.352, 7.379, 5.456], [8.678, 5.124, 7.35], [2.821, 1.264, 10.04], [8.698, 3.4, 9.369], [1.629, 8.667, 6.177], [-0.212, 8.17, 14.112], [0.82, 0.842, 11.671], [2.114, 8.487, 9.354], [6.752, 0.168, 11.915], [1.655, 8.47, 7.803], [7.398, 9.168, 8.265], [1.734, 6.105, 13.287], [6.09, 1.672, 11.196], [4.014, 3.567, 14.474], [3.836, 0.393, 6.034], [2.869, 3.189, 7.264], [5.372, 2.21, 12.642], [0.127, 3.354, 7.568], [4.012, 2.196, 13.598], [7.943, 5.652, 5.985], [7.91, 9.407, 5.165], [0.978, 9.012, 10.412], [6.96, 10.434, 7.345], [9.229, 9.785, 11.673], [5.672, 6.67, 7.629], [6.789, 10.482, 5.724], [5.194, 10.15, 5.484], [3.512, 9.323, 9.432], [2.855, 7.172, 13.698], [5.534, 3.272, 6.391], [0.314, 9.794, 11.7], [0.074, 8.82, 5.689], [6.182, 8.06, 8.325], [6.534, 6.389, 6.298], [7.602, 4.289, 5.113], [2.514, 9.981, 5.782], [3.943, 3.288, 6.035], [5.342, 0.639, 10.051], [9.007, 8.393, 5.891], [7.708, 9.537, 11.23], [3.984, 0.674, 7.64], [2.973, 6.073, 6.203], [8.116, 2.613, 7.016], [3.692, 1.853, 5.28], [1.931, 5.411, 11.807], [1.889, 4.439, 9.318], [9.042, 3.619, 7.864], [3.614, 4.779, 5.381], [7.008, 1.477, 5.08], [7.624, 2.376, 11.428], [8.846, 6.849, 5.338], [4.225, 5.267, 10.575], [2.737, 2.22, 12.568], [8.65, 8.45, 7.49], [5.913, 5.393, 8.597], [3.96, 0.407, 9.248], [0.224, 6.775, 13.3], [8.186, 3.765, 10.822], [2.482, 0.911, 11.61], [5.614, 4.604, 10.002], [7.174, 8.047, 11.467], [5.565, 3.009, 10.12], [7.038, 2.917, 5.85], [7.818, 9.802, 9.636], [1.665, 5.462, 6.954], [0.629, 9.286, 13.217], [0.139, 5.49, 23.55], [5.714, 5.262, 16.381], [2.439, 3.665, 19.423], [7.779, 7.231, 21.541], [5.059, 0.236, 21.736], [6.227, 6.051, 13.483], [7.823, 1.979, 23.495], [1.412, 2.304, 15.446], [0.134, 1.99, 23.555], [5.029, 9.147, 18.38], [2.394, 7.068, 19.387], [10.243, 5.626, 18.262], [5.105, 5.524, 18.235], [0.132, 8.992, 23.556], [6.531, 3.73, 23.122], [7.623, 7.3, 19.46], [9.016, 8.91, 19.862], [6.483, 8.987, 19.8], [1.012, -0.377, 17.956], [3.59, 0.399, 17.762], [7.779, 3.728, 21.537], [7.823, 8.976, 23.501], [5.058, 3.736, 21.732], [1.281, 7.241, 23.127], [-0.192, 0.238, 21.739], [2.287, 0.405, 19.254], [2.529, 7.247, 21.54], [1.227, 5.314, 19.622], [8.867, 4.103, 17.868], [7.779, 0.227, 21.543], [5.058, 7.239, 21.734], [6.074, 0.548, 18.539], [4.982, 2.006, 17.709], [-0.194, 7.24, 21.74], [3.943, 1.986, 22.022], [6.53, 7.231, 23.126], [8.56, 2.027, 19.889], [4.111, 0.947, 14.581], [1.279, 0.24, 23.13], [7.828, 5.475, 23.496], [9.194, 1.985, 22.024], [8.982, 0.196, 17.981], [5.382, 1.984, 23.55], [2.574, 8.992, 23.5], [5.98, 3.458, 18.622], [6.541, 5.574, 19.691], [7.713, 3.874, 19.47], [9.857, 8.903, 17.401], [2.4, 3.864, 15.814], [0.764, 7.452, 18.336], [6.098, 7.344, 18.067], [7.79, 0.125, 19.5], [2.53, 3.738, 21.536], [2.58, 5.491, 23.491], [2.577, 1.994, 23.498], [9.196, 5.484, 22.024], [9.032, 5.554, 19.952], [3.637, 7.064, 17.87], [5.256, 9.296, 16.463], [9.192, 8.987, 22.027], [6.528, 0.231, 23.127], [8.481, 4.535, 14.134], [5.386, 5.484, 23.546], [3.946, 5.487, 22.018], [3.736, 5.407, 19.868], [-0.192, 3.735, 21.738], [8.815, 7.064, 17.765], [3.698, 2.042, 19.865], [1.284, 3.738, 23.125], [3.942, 8.988, 22.025], [5.381, 8.984, 23.553], [2.529, 0.245, 21.543], [10.299, 2.975, 13.459], [3.162, 10.08, 12.165], [8.32, 9.191, 16.22], [1.548, 4.866, 14.308], [10.068, 2.088, 17.143], [3.384, 9.01, 19.761], [8.7, 8.066, 13.908], [1.214, 2.141, 19.124], [6.391, 4.083, 14.672], [3.542, 3.676, 17.61], [3.145, 9.357, 15.151], [5.387, 8.859, 13.977], [0.385, 8.369, 15.614], [8.274, 6.213, 12.626], [4.74, 7.877, 12.106], [8.958, 1.693, 14.886], [6.754, 7.441, 15.63], [6.031, 2.185, 16.098], [0.988, 4.498, 17.117], [6.98, 0.278, 14.868]]}, "run_times": ["melt and quench of 2 cells with the learned potential PET-MAD, 64 runs (164 atoms): 3,180 to 7,196 s each on 4 vCPUs (AMD EPYC).", "r²SCAN relaxation in VASP, 128 runs (164 atoms): 1,221 to 12,076 s each on 16 vCPUs (AMD EPYC, Intel Xeon).", "HSE06 single point in VASP, 4 runs (164 atoms): 1,514 to 2,201 s each on 16 vCPUs (AMD EPYC)."]}